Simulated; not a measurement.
{"formula": "BaAu3In4", "space_group": "P4/mmm", "property": "plasma frequency and Fermi velocity", "method": {"name": "r²SCAN", "program": "The DFT code and BoltzTraP2 26.3.1", "known_error": "In our tests on 28 metals, its plasma frequencies missed the measured ones by 13% in the median and were mostly too high, most of all in the magnets Fe and FeSn, at 1.7 and 2.6 times the measured."}, "notes": ["BoltzTraP2 interpolated the bands from 660 irreducible k-points. The sums over the Fermi surface are at 300 K, without spin–orbit coupling. The plasma frequency is Drude's, unscreened. All electrons are taken to have one mean free path λ, which isn't calculated. Correlations that make electrons heavier are left out."], "values": {"plasma_frequency_eV": 5.51, "rms_fermi_velocity_1e5_m_per_s": 8.54, "resistivity_times_mean_free_path_1e-16_ohm_m2": 14.4, "lowest_plasma_frequency_eV": 4.3, "highest_plasma_frequency_eV": 6.02, "resistivity_times_mean_free_path_along_best_axis_1e-16_ohm_m2": 12.0, "resistivity_times_mean_free_path_along_worst_axis_1e-16_ohm_m2": 24.1}, "structure": {"cell": {"a": 4.665, "c": 9.276}, "sites": [["Ba", "1a", 0, 0, 0], ["Au", "1b", 0, 0, 0.5], ["Au", "2h", 0.5, 0.5, 0.1503], ["In", "4i", 0, 0.5, 0.3245]], "relaxed_in": "r²SCAN", "starting_structure": "a calculated one from the Alexandria database"}, "ground_state": {"method": "r²SCAN", "program": "dft", "energy_above_hull_meV_per_atom": 0, "magnetic_order": "none"}, "notes_on_the_results": {"notes": ["The plasma frequency is 6.02 eV in the ab plane and 4.30 along c, with a root mean square of 5.51. On their own k-mesh, these sums have 0.40 states per eV and atom at the Fermi level.", "The resistivity times λ is 12.0 × 10⁻¹⁶ Ω m² in the ab plane and 24.1 along c, with a harmonic mean of 14.4."]}, "run_times": {"this_property": ["r²SCAN single point with band energies, 2 runs (8 atoms, 216 k-points): 18 s (bands at 50 k-points) and 25 s (bands at 108 k-points) on 4 vCPUs (AMD EPYC).", "r²SCAN single point with band energies, 5 runs (8 atoms, 216 k-points): from 16 s (bands at 256 k-points) to 27 s (bands at 320 k-points) on 16 vCPUs (AMD EPYC), summing to 1.8 min.", "BoltzTraP2, band interpolation and Boltzmann transport, 4 runs (8 atoms, 5 bands): from 8 s (50 irreducible k-points) to 11 s (660 irreducible k-points) on 4 vCPUs (AMD EPYC), summing to 38 s.", "Together these used 34 vCPU-minutes."]}}